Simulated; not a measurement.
{"material": "amorphous Al₀.₈Zr₀.₂O₁.₆ on Si", "family": "amorphous insulators on silicon, germanium and other cubic channels", "design": {"channel": "Si", "host": "Al", "guest": "Zr", "share": 0.2, "nitrogen": 0}, "what": "one periodic stack of amorphous Al₀.₈Zr₀.₂O₁.₆ and Si(001), with two interfaces", "formula": "Al40Zr10O96Si88", "method": "A stack is periodic, with two abrupt interfaces on Si(001), and has no native oxide, interlayer, hydrogen or fixed charge. The insulator has just enough extra anions to take the electrons of the faces' cut bonds. The insulator was melted and quenched between the faces by the learned potential PET-MAD, with every mass set to 25 u, under restraints that keep the channel whole, its back bonds free of anions, the anions apart and the film unpolarised. Then r²SCAN relaxed it for up to about eight steps at one k-point, with the channel's inner planes held, and lined up the two sides by the potentials at their atoms. The insulator's edges are medians over 6 cells of the glass alone, which PET-MAD quenched and r²SCAN relaxed. They are from PBE0 with 1/ε∞ of exact exchange, in one snapshot of PET-MAD's zero-point and 300 K vibrations. The channel's edges are HSE06's at r²SCAN's lattice, with the valence edge raised as spin–orbit coupling raises r²SCAN's. The code is our DFT code, but for the channel's lattice and spin–orbit shift and the glass's ε∞, which are VASP's.", "check_against_measurements": {"summary": "This method failed its check, against internal photoemission from one group on 12 channels and photoemission from seven groups on silicon. Between channels, a change in the insulator's conduction edge over the channel's valence edge was 0.68 eV off (root mean square), where 0.5 was allowed and predicting no change gives 0.70. A change of insulator was 0.69 eV off for electrons, against 0.64, and 0.87 for holes, against 0.92. Without silica, both were about twice as far off as predicting no change. Against internal photoemission, the conduction edges of insulators other than silica lay 0.5 eV too low on silicon, on average, and 0.5 eV too high on germanium. Barriers for holes were 0.7 eV too high on average, and Al₂O₃'s and HfO₂'s on silicon 0.9 to 2.3 eV too high. Nine of the alloy channels weren't compared, SiGe among them. The channel's gap, which the barrier for electrons subtracts, is unchecked, as are the density, the permittivity and the bonds.", "properties": {}}, "caveats": ["The potential feels no long-range field, and it sets where the ions near the interface end up, and so the interface's dipole. Melting eight pairs again in r²SCAN moved their mean barriers by up to 0.7 eV, and the standard errors leave that out.", "A stack has a gap if r²SCAN gives it over 0.3 eV at its one k-point. The others are averaged in, and the mean is unsound if they are the majority.", "By our own rule, a cell is partly crystallised if its cations' strongest Bragg peak is over half a perfect crystal's. Glassy ones have 0.15 to 0.4 of it, and some lie between.", "The hybrid's gaps of these glasses can miss those of real films by about 2 eV either way. Silica's is 9.9 eV against a measured 8.9 (Afanas'ev and Stesmans, 2000)."], "why_null": "On silicon, melts by this potential put the conduction edges of Al₂O₃, AlN and ZrO₂ 0.9 to 1.7 eV below those from internal photoemission, so such melts' barriers are left null where the cations are mostly Al or mostly Zr.", "against_photoemission": "This very pair wasn't compared. In the check's Al₂O₃ on Si, the insulator's conduction edge over the channel's valence edge is 1.37 eV below the median of 4 series of measurements (whose values span 0.6 eV), and the barrier for holes is 1.87 eV above the median of 6 series of measurements (whose values span 1.0 eV). This design may miss by another amount.", "this_stack": {"electron_barrier_ev": null, "hole_barrier_ev": null, "r2scan_gap_at_one_k_point_ev": 0.667}, "mean_of_all_stacks": {"electron_barrier_ev": null, "hole_barrier_ev": null, "percent_with_a_gap": 100.0}, "partly_crystallised": false, "strongest_bragg_peak_of_the_cations": 0.258, "mean_atom_of_the_channel_faces": {"bonds_to_insulator_anions": 1.875, "bonds_to_insulator_cations": 0.0, "bonds_along_the_face": 0.0, "share_with_under_four_bonds": 0.125}, "largest_force_left_ev_angstrom": 0.032, "quench_ps": 13.8, "structure_from_learned_potential": {"lattice_angstrom": [[10.88, 0.0, 0.0], [0.0, 10.88, 0.0], [0.0, 0.0, 30.91]], "sites_fractional": [["Si", 0.0153, 0.001, 0.4369], ["Si", 0.2133, 0.2208, 0.4472], ["Si", 0.9848, 0.4722, 0.4415], ["Si", 0.2719, 0.7595, 0.438], ["Si", 0.4681, 0.9624, 0.4244], ["Si", 0.7827, 0.2732, 0.425], ["Si", 0.5181, 0.4978, 0.4398], ["Si", 0.7282, 0.7061, 0.4487], ["Si", 0.1266, 0.368, 0.3979], ["Si", 0.3678, 0.1322, 0.3991], ["Si", 0.1279, 0.865, 0.3947], ["Si", 0.3778, 0.6133, 0.3967], ["Si", 0.624, 0.373, 0.3916], ["Si", 0.8792, 0.1111, 0.3928], ["Si", 0.6372, 0.8604, 0.3996], ["Si", 0.8766, 0.62, 0.4], ["Si", 0.0008, 0.25, 0.3515], ["Si", 0.2492, 0.9992, 0.3523], ["Si", 0.9968, 0.7449, 0.3529], ["Si", 0.2476, 0.4961, 0.3529], ["Si", 0.4965, 0.2449, 0.3519], ["Si", 0.7443, 0.9939, 0.3522], ["Si", 0.5, 0.7456, 0.353], ["Si", 0.754, 0.5032, 0.3515], ["Si", 0.125, 0.125, 0.308], ["Si", 0.375, 0.375, 0.308], ["Si", 0.125, 0.625, 0.308], ["Si", 0.375, 0.875, 0.308], ["Si", 0.625, 0.125, 0.308], ["Si", 0.875, 0.375, 0.308], ["Si", 0.625, 0.625, 0.308], ["Si", 0.875, 0.875, 0.308], ["Si", 0.0, 0.0, 0.264], ["Si", 0.25, 0.25, 0.264], ["Si", 0.0, 0.5, 0.264], ["Si", 0.25, 0.75, 0.264], ["Si", 0.5, 0.0, 0.264], ["Si", 0.75, 0.25, 0.264], ["Si", 0.5, 0.5, 0.264], ["Si", 0.75, 0.75, 0.264], ["Si", 0.125, 0.375, 0.22], ["Si", 0.375, 0.125, 0.22], ["Si", 0.125, 0.875, 0.22], ["Si", 0.375, 0.625, 0.22], ["Si", 0.625, 0.375, 0.22], ["Si", 0.875, 0.125, 0.22], ["Si", 0.625, 0.875, 0.22], ["Si", 0.875, 0.625, 0.22], ["Si", 0.0, 0.25, 0.176], ["Si", 0.25, 0.0, 0.176], ["Si", 0.0, 0.75, 0.176], ["Si", 0.25, 0.5, 0.176], ["Si", 0.5, 0.25, 0.176], ["Si", 0.75, 0.0, 0.176], ["Si", 0.5, 0.75, 0.176], ["Si", 0.75, 0.5, 0.176], ["Si", 0.125, 0.125, 0.132], ["Si", 0.375, 0.375, 0.132], ["Si", 0.125, 0.625, 0.132], ["Si", 0.375, 0.875, 0.132], ["Si", 0.625, 0.125, 0.132], ["Si", 0.875, 0.375, 0.132], ["Si", 0.625, 0.625, 0.132], ["Si", 0.875, 0.875, 0.132], ["Si", 0.0002, 0.0008, 0.0865], ["Si", 0.2539, 0.2489, 0.0869], ["Si", 0.9955, 0.5006, 0.0867], ["Si", 0.2514, 0.755, 0.0868], ["Si", 0.5029, 0.9977, 0.0848], ["Si", 0.7533, 0.2533, 0.0875], ["Si", 0.4983, 0.5014, 0.0875], ["Si", 0.752, 0.7538, 0.0859], ["Si", 0.1259, 0.3757, 0.044], ["Si", 0.3803, 0.127, 0.0405], ["Si", 0.1292, 0.8817, 0.0412], ["Si", 0.3832, 0.6357, 0.0424], ["Si", 0.6285, 0.3807, 0.0445], ["Si", 0.8847, 0.1361, 0.0422], ["Si", 0.6423, 0.8858, 0.0376], ["Si", 0.8753, 0.6297, 0.0407], ["Si", 0.0311, 0.2343, 0.9954], ["Si", 0.235, 0.0245, 0.995], ["Si", 0.0243, 0.7366, 0.9979], ["Si", 0.2288, 0.5277, 0.0054], ["Si", 0.5327, 0.2349, 0.9998], ["Si", 0.7544, 0.0422, 0.9917], ["Si", 0.5321, 0.7399, 0.9968], ["Si", 0.7282, 0.522, 0.998], ["O", 0.9768, 0.2438, 0.7038], ["Al", 0.9097, 0.9774, 0.5329], ["O", 0.375, 0.87, 0.4492], ["Al", 0.8618, 0.7684, 0.812], ["O", 0.199, 0.1613, 0.7123], ["O", 0.6544, 0.6072, 0.8875], ["Al", 0.3269, 0.9104, 0.7876], ["Al", 0.9166, 0.16, 0.605], ["O", 0.0653, 0.9581, 0.7096], ["O", 0.1679, 0.8694, 0.7921], ["O", 0.5326, 0.8332, 0.8652], ["O", 0.1329, 0.5436, 0.792], ["O", 0.1039, 0.7116, 0.7179], ["O", 0.2294, 0.2504, 0.4969], ["O", 0.9632, 0.1218, 0.5508], ["O", 0.8577, 0.6268, 0.73], ["O", 0.1902, 0.4481, 0.7157], ["O", 0.328, 0.3326, 0.886], ["O", 0.4923, 0.7973, 0.9478], ["Al", 0.4038, 0.2137, 0.6389], ["O", 0.4559, 0.1525, 0.6971], ["O", 0.5765, 0.3461, 0.8713], ["O", 0.0526, 0.9307, 0.8777], ["O", 0.8777, 0.7544, 0.8689], ["Zr", 0.2628, 0.5163, 0.9], ["O", 0.7252, 0.2251, 0.7986], ["O", 0.987, 0.7849, 0.9509], ["O", 0.656, 0.5282, 0.7397], ["O", 0.833, 0.0327, 0.9464], ["O", 0.4236, 0.3917, 0.7343], ["Al", 0.1383, 0.003, 0.8351], ["O", 0.6236, 0.4222, 0.5787], ["Al", 0.7202, 0.6383, 0.7007], ["Al", 0.8387, 0.2657, 0.7382], ["O", 0.6354, 0.1323, 0.9832], ["O", 0.5904, 0.6814, 0.583], ["Zr", 0.2661, 0.7482, 0.6636], ["O", 0.4396, 0.5226, 0.8162], ["O", 0.2295, 0.0398, 0.5581], ["O", 0.4582, 0.8151, 0.7793], ["O", 0.9871, 0.4767, 0.6662], ["O", 0.1271, 0.124, 0.9803], ["O", 0.8743, 0.3667, 0.45], ["Al", 0.782, 0.0752, 0.7983], ["O", 0.9145, 0.5076, 0.8842], ["O", 0.8721, 0.1017, 0.7514], ["O", 0.2601, 0.3025, 0.8006], ["Al", 0.5186, 0.8118, 0.6114], ["Al", 0.026, 0.7185, 0.5879], ["O", 0.0863, 0.7939, 0.6348], ["Al", 0.7879, 0.5302, 0.775], ["O", 0.2193, 0.6999, 0.4805], ["O", 0.1452, 0.6327, 0.5654], ["O", 0.9115, 0.8549, 0.7693], ["O", 0.606, 0.2034, 0.5471], ["Al", 0.1737, 0.5762, 0.5122], ["O", 0.5014, 0.9642, 0.5794], ["Al", 0.569, 0.5382, 0.6161], ["O", 0.9416, 0.8353, 0.5608], ["Al", 0.5749, 0.4112, 0.7147], ["Al", 0.3326, 0.0487, 0.7017], ["O", 0.7843, 0.4485, 0.9576], ["O", 0.3636, 0.6278, 0.7232], ["Al", 0.2524, 0.5145, 0.5893], ["O", 0.2937, 0.9731, 0.9499], ["O", 0.8312, 0.2689, 0.8835], ["Al", 0.3386, 0.9793, 0.5922], ["Zr", 0.0297, 0.5413, 0.7311], ["O", 0.6153, 0.6088, 0.4483], ["Al", 0.7689, 0.9721, 0.6447], ["O", 0.0736, 0.1892, 0.6207], ["O", 0.8504, 0.0416, 0.8472], ["O", 0.1248, 0.6551, 0.8798], ["O", 0.7449, 0.9514, 0.5368], ["O", 0.5123, 0.4797, 0.6672], ["Al", 0.8634, 0.4882, 0.6274], ["O", 0.4877, 0.4159, 0.4808], ["Al", 0.9916, 0.8965, 0.664], ["Al", 0.02, 0.7801, 0.8964], ["O", 0.7178, 0.474, 0.8266], ["O", 0.5691, 0.2334, 0.6355], ["O", 0.269, 0.469, 0.9593], ["Al", 0.7973, 0.6023, 0.8613], ["Zr", 0.9376, 0.0982, 0.8967], ["O", 0.7619, 0.7256, 0.4982], ["Al", 0.5405, 0.7076, 0.9036], ["O", 0.6859, 0.9483, 0.7833], ["O", 0.1296, 0.6309, 0.9887], ["Zr", 0.4073, 0.9557, 0.8995], ["O", 0.9123, 0.6073, 0.8104], ["Al", 0.7197, 0.3142, 0.8445], ["O", 0.4811, 0.3014, 0.9575], ["Al", 0.4679, 0.2677, 0.9037], ["Zr", 0.1192, 0.3267, 0.6616], ["Al", 0.0656, 0.84, 0.7497], ["O", 0.4817, 0.1101, 0.8943], ["O", 0.9244, 0.014, 0.6341], ["O", 0.3372, 0.8226, 0.6074], ["O", 0.3364, 0.8791, 0.7096], ["Zr", 0.174, 0.2087, 0.5617], ["O", 0.4317, 0.5887, 0.8943], ["Zr", 0.759, 0.7579, 0.5633], ["Al", 0.3506, 0.4757, 0.6843], ["O", 0.4191, 0.5062, 0.5904], ["Al", 0.6808, 0.2738, 0.5944], ["O", 0.7093, 0.7135, 0.8105], ["O", 0.6878, 0.2861, 0.7117], ["O", 0.3497, 0.0546, 0.764], ["O", 0.6892, 0.0235, 0.692], ["Al", 0.5527, 0.5034, 0.8559], ["O", 0.4776, 0.7449, 0.6623], ["O", 0.9813, 0.2782, 0.9473], ["O", 0.3611, 0.2443, 0.5797], ["O", 0.626, 0.6273, 0.9808], ["O", 0.2623, 0.5745, 0.6454], ["O", 0.6419, 0.7732, 0.7214], ["O", 0.8438, 0.8532, 0.683], ["Al", 0.0426, 0.5456, 0.843], ["O", 0.6866, 0.8629, 0.6147], ["O", 0.1153, 0.1094, 0.4438], ["O", 0.7437, 0.1083, 0.6056], ["O", 0.0443, 0.5162, 0.4857], ["O", 0.8894, 0.4073, 0.7602], ["Al", 0.8829, 0.385, 0.9203], ["O", 0.9514, 0.9506, 0.479], ["O", 0.3091, 0.3323, 0.6581], ["O", 0.7258, 0.5599, 0.6498], ["Al", 0.6092, 0.1623, 0.6861], ["Al", 0.7522, 0.8991, 0.7294], ["O", 0.1149, 0.1516, 0.8671], ["O", 0.8388, 0.3244, 0.6095], ["Al", 0.2449, 0.1754, 0.7674], ["Al", 0.4699, 0.7622, 0.7209], ["O", 0.1274, 0.421, 0.8656], ["Al", 0.2013, 0.2829, 0.8542], ["O", 0.3276, 0.0629, 0.6413], ["O", 0.1073, 0.1, 0.7859], ["Al", 0.5951, 0.8283, 0.81], ["Zr", 0.3123, 0.4883, 0.7739], ["O", 0.2834, 0.4725, 0.5305], ["O", 0.8894, 0.6229, 0.5913], ["Al", 0.6365, 0.0492, 0.5635], ["Al", 0.036, 0.1096, 0.7315], ["O", 0.15, 0.3877, 0.597], ["Zr", 0.4564, 0.3755, 0.5454], ["O", 0.3041, 0.9645, 0.8453]]}, "structure_after_r2scan": {"lattice_angstrom": [[10.88, 0.0, 0.0], [0.0, 10.88, 0.0], [0.0, 0.0, 30.91]], "sites_fractional": [["Si", 0.0127, 0.0035, 0.4395], ["Si", 0.2146, 0.2172, 0.4491], ["Si", 0.9819, 0.4738, 0.4416], ["Si", 0.2695, 0.7589, 0.4395], ["Si", 0.4642, 0.9575, 0.4246], ["Si", 0.7856, 0.2772, 0.4243], ["Si", 0.5144, 0.4995, 0.4409], ["Si", 0.7237, 0.7063, 0.4489], ["Si", 0.1271, 0.3664, 0.4], ["Si", 0.3654, 0.1294, 0.3996], ["Si", 0.1254, 0.8668, 0.3969], ["Si", 0.3746, 0.6136, 0.3976], ["Si", 0.6209, 0.3732, 0.3929], ["Si", 0.8792, 0.1108, 0.3937], ["Si", 0.6366, 0.8606, 0.4001], ["Si", 0.8733, 0.6209, 0.4007], ["Si", 0.0015, 0.251, 0.3522], ["Si", 0.2465, 0.9969, 0.3526], ["Si", 0.9961, 0.7459, 0.3535], ["Si", 0.2464, 0.4948, 0.3533], ["Si", 0.4953, 0.2441, 0.3522], ["Si", 0.7445, 0.9943, 0.3521], ["Si", 0.4978, 0.7445, 0.3533], ["Si", 0.7529, 0.5022, 0.3518], ["Si", 0.125, 0.125, 0.308], ["Si", 0.375, 0.375, 0.308], ["Si", 0.125, 0.625, 0.308], ["Si", 0.375, 0.875, 0.308], ["Si", 0.625, 0.125, 0.308], ["Si", 0.875, 0.375, 0.308], ["Si", 0.625, 0.625, 0.308], ["Si", 0.875, 0.875, 0.308], ["Si", 0.0, 0.0, 0.264], ["Si", 0.25, 0.25, 0.264], ["Si", 0.0, 0.5, 0.264], ["Si", 0.25, 0.75, 0.264], ["Si", 0.5, 0.0, 0.264], ["Si", 0.75, 0.25, 0.264], ["Si", 0.5, 0.5, 0.264], ["Si", 0.75, 0.75, 0.264], ["Si", 0.125, 0.375, 0.22], ["Si", 0.375, 0.125, 0.22], ["Si", 0.125, 0.875, 0.22], ["Si", 0.375, 0.625, 0.22], ["Si", 0.625, 0.375, 0.22], ["Si", 0.875, 0.125, 0.22], ["Si", 0.625, 0.875, 0.22], ["Si", 0.875, 0.625, 0.22], ["Si", 0.0, 0.25, 0.176], ["Si", 0.25, 0.0, 0.176], ["Si", 0.0, 0.75, 0.176], ["Si", 0.25, 0.5, 0.176], ["Si", 0.5, 0.25, 0.176], ["Si", 0.75, 0.0, 0.176], ["Si", 0.5, 0.75, 0.176], ["Si", 0.75, 0.5, 0.176], ["Si", 0.125, 0.125, 0.132], ["Si", 0.375, 0.375, 0.132], ["Si", 0.125, 0.625, 0.132], ["Si", 0.375, 0.875, 0.132], ["Si", 0.625, 0.125, 0.132], ["Si", 0.875, 0.375, 0.132], ["Si", 0.625, 0.625, 0.132], ["Si", 0.875, 0.875, 0.132], ["Si", 0.9981, 0.0028, 0.0873], ["Si", 0.2521, 0.2494, 0.0873], ["Si", 0.9963, 0.5004, 0.0872], ["Si", 0.2496, 0.7554, 0.087], ["Si", 0.5022, 0.9976, 0.086], ["Si", 0.7512, 0.2542, 0.0883], ["Si", 0.4961, 0.5033, 0.0882], ["Si", 0.7501, 0.7546, 0.087], ["Si", 0.1263, 0.3765, 0.0438], ["Si", 0.3771, 0.1244, 0.0425], ["Si", 0.1244, 0.8826, 0.0425], ["Si", 0.3809, 0.6359, 0.0425], ["Si", 0.6238, 0.3797, 0.0461], ["Si", 0.8816, 0.1376, 0.0433], ["Si", 0.6404, 0.8872, 0.0391], ["Si", 0.8722, 0.6292, 0.0429], ["Si", 0.0269, 0.2354, 0.9969], ["Si", 0.2307, 0.024, 0.9975], ["Si", 0.017, 0.7382, 0.0005], ["Si", 0.2267, 0.5303, 0.0051], ["Si", 0.5249, 0.2348, 0.0024], ["Si", 0.7482, 0.0443, 0.9944], ["Si", 0.5315, 0.7406, 0.999], ["Si", 0.7259, 0.5208, 0.0015], ["O", 0.9596, 0.2411, 0.7021], ["Al", 0.8925, 0.9748, 0.5327], ["O", 0.3749, 0.8676, 0.4515], ["Al", 0.8422, 0.7694, 0.8141], ["O", 0.18, 0.1605, 0.7135], ["O", 0.6404, 0.6105, 0.8901], ["Al", 0.3076, 0.9098, 0.7876], ["Al", 0.9008, 0.1577, 0.6052], ["O", 0.0435, 0.9584, 0.7115], ["O", 0.1488, 0.869, 0.7937], ["O", 0.5204, 0.8416, 0.8664], ["O", 0.111, 0.5433, 0.7921], ["O", 0.0851, 0.7121, 0.7193], ["O", 0.2431, 0.2493, 0.4985], ["O", 0.9434, 0.1195, 0.5511], ["O", 0.8392, 0.6253, 0.7317], ["O", 0.1721, 0.4465, 0.7167], ["O", 0.3096, 0.3322, 0.8881], ["O", 0.4928, 0.8002, 0.951], ["Al", 0.3869, 0.2112, 0.6404], ["O", 0.4382, 0.1499, 0.6985], ["O", 0.5598, 0.3559, 0.8777], ["O", 0.0374, 0.9305, 0.8792], ["O", 0.8614, 0.7543, 0.8709], ["Zr", 0.2524, 0.5211, 0.8962], ["O", 0.6856, 0.2188, 0.806], ["O", 0.9793, 0.7818, 0.9529], ["O", 0.6381, 0.5263, 0.7416], ["O", 0.8236, 0.0307, 0.9487], ["O", 0.4064, 0.3924, 0.7362], ["Al", 0.1208, 0.0029, 0.8362], ["O", 0.6048, 0.4182, 0.5799], ["Al", 0.702, 0.6355, 0.7022], ["Al", 0.8256, 0.2691, 0.7349], ["O", 0.6303, 0.1357, 0.9857], ["O", 0.5738, 0.679, 0.5852], ["Zr", 0.2493, 0.7474, 0.6647], ["O", 0.4076, 0.5153, 0.8223], ["O", 0.2109, 0.0385, 0.5596], ["O", 0.44, 0.8149, 0.7809], ["O", 0.969, 0.4754, 0.6668], ["O", 0.1256, 0.1266, 0.9838], ["O", 0.8733, 0.3668, 0.4519], ["Al", 0.7589, 0.0802, 0.8003], ["O", 0.8994, 0.5066, 0.8859], ["O", 0.8542, 0.1145, 0.7551], ["O", 0.2406, 0.302, 0.8017], ["Al", 0.5009, 0.8102, 0.6126], ["Al", 0.0091, 0.7184, 0.5889], ["O", 0.0682, 0.7928, 0.6364], ["Al", 0.7701, 0.5271, 0.7767], ["O", 0.2178, 0.7027, 0.483], ["O", 0.13, 0.6338, 0.5667], ["O", 0.8925, 0.8544, 0.771], ["O", 0.5866, 0.1998, 0.5483], ["Al", 0.1628, 0.5804, 0.5131], ["O", 0.484, 0.9627, 0.5811], ["Al", 0.5512, 0.5345, 0.6168], ["O", 0.9236, 0.8357, 0.5628], ["Al", 0.5568, 0.4106, 0.716], ["Al", 0.3135, 0.0475, 0.7031], ["O", 0.7817, 0.448, 0.9611], ["O", 0.3447, 0.6271, 0.7249], ["Al", 0.2364, 0.5145, 0.5902], ["O", 0.2863, 0.9707, 0.9521], ["O", 0.8146, 0.2695, 0.8863], ["Al", 0.3209, 0.9774, 0.5933], ["Zr", 0.0112, 0.5423, 0.7308], ["O", 0.6094, 0.6107, 0.4513], ["Al", 0.7517, 0.9713, 0.6455], ["O", 0.0586, 0.1885, 0.6201], ["O", 0.833, 0.0398, 0.8481], ["O", 0.1077, 0.6558, 0.8794], ["O", 0.7274, 0.949, 0.5376], ["O", 0.4948, 0.4814, 0.6689], ["Al", 0.8457, 0.4868, 0.6279], ["O", 0.4793, 0.4214, 0.4826], ["Al", 0.9735, 0.8955, 0.6653], ["Al", 0.0043, 0.78, 0.8976], ["O", 0.6975, 0.4742, 0.8287], ["O", 0.5522, 0.2317, 0.6372], ["O", 0.2574, 0.4832, 0.9565], ["Al", 0.7818, 0.6011, 0.8634], ["Zr", 0.9209, 0.0978, 0.8971], ["O", 0.7567, 0.727, 0.4989], ["Al", 0.5305, 0.7167, 0.9046], ["O", 0.6681, 0.9499, 0.7834], ["O", 0.1226, 0.6332, 0.9945], ["Zr", 0.3927, 0.9608, 0.8995], ["O", 0.8904, 0.6061, 0.8126], ["Al", 0.6971, 0.3147, 0.8489], ["O", 0.4634, 0.3002, 0.9616], ["Al", 0.4494, 0.2723, 0.9072], ["Zr", 0.103, 0.3264, 0.6614], ["Al", 0.0463, 0.84, 0.7512], ["O", 0.4655, 0.1158, 0.8965], ["O", 0.9075, 0.0149, 0.6361], ["O", 0.3194, 0.8205, 0.608], ["O", 0.3143, 0.8781, 0.7124], ["Zr", 0.1613, 0.2084, 0.5617], ["O", 0.4178, 0.6034, 0.8959], ["Zr", 0.7418, 0.757, 0.5637], ["Al", 0.3331, 0.4748, 0.6857], ["O", 0.4019, 0.5028, 0.5916], ["Al", 0.6625, 0.2705, 0.5951], ["O", 0.6897, 0.7166, 0.8127], ["O", 0.6698, 0.2854, 0.7133], ["O", 0.3313, 0.055, 0.7652], ["O", 0.6739, 0.0232, 0.6933], ["Al", 0.5345, 0.5092, 0.8586], ["O", 0.4573, 0.7485, 0.6641], ["O", 0.9744, 0.2775, 0.949], ["O", 0.3431, 0.242, 0.5822], ["O", 0.6254, 0.6271, 0.9854], ["O", 0.2447, 0.5733, 0.6469], ["O", 0.6229, 0.77, 0.723], ["O", 0.8256, 0.8515, 0.6841], ["Al", 0.0239, 0.5446, 0.8437], ["O", 0.6691, 0.8616, 0.6159], ["O", 0.1097, 0.1108, 0.4524], ["O", 0.7261, 0.1061, 0.6064], ["O", 0.0346, 0.5215, 0.4865], ["O", 0.8713, 0.4049, 0.761], ["Al", 0.8742, 0.3835, 0.9222], ["O", 0.9405, 0.9485, 0.4796], ["O", 0.293, 0.3305, 0.6599], ["O", 0.7092, 0.5558, 0.6515], ["Al", 0.5914, 0.1607, 0.6877], ["Al", 0.7325, 0.8959, 0.7302], ["O", 0.0987, 0.151, 0.8687], ["O", 0.8207, 0.3225, 0.6108], ["Al", 0.2267, 0.1751, 0.7685], ["Al", 0.4511, 0.7609, 0.7226], ["O", 0.1105, 0.4213, 0.8657], ["Al", 0.1839, 0.2828, 0.8556], ["O", 0.3097, 0.06, 0.6428], ["O", 0.0891, 0.1002, 0.7872], ["Al", 0.5778, 0.8323, 0.8107], ["Zr", 0.2906, 0.4859, 0.7752], ["O", 0.2671, 0.4717, 0.532], ["O", 0.8727, 0.6223, 0.5928], ["Al", 0.6193, 0.0465, 0.5644], ["Al", 0.0173, 0.1107, 0.7329], ["O", 0.1336, 0.3883, 0.598], ["Zr", 0.4376, 0.3725, 0.5453], ["O", 0.2873, 0.9676, 0.8458]]}, "definitions": "The barrier for holes is the channel's valence edge less the insulator's, and that for electrons is the insulator's conduction edge less the channel's. By our own rule, the glass's valence edge passes over one filled level for every 20 anions, which in oxides usually puts it 0.2 to 0.7 eV under the highest, and with nitrogen can put it further. Its conduction edge passes over up to as many empty levels that are spread over fewer than ten atoms.", "run_times": ["r²SCAN and HSE06 on the channel's crystal in our DFT code (8 atoms): 26 s on 16 vCPUs (Intel Xeon).", "melt, quench and vibrations of the glass with PET-MAD, 6 runs (117 atoms): 1,742 to 2,036 s each on 4 vCPUs (AMD EPYC).", "r²SCAN relaxation of the glass in our DFT code, 6 runs (117 atoms): 76 to 155 s each on 16 vCPUs (AMD EPYC).", "levels of the glass in our DFT code, once with HSE06 and twice with dielectric-dependent PBE0, 6 runs (117 atoms): 183 to 351 s each on 16 vCPUs (AMD EPYC, Intel Xeon).", "melt and quench of the insulator on the channel with PET-MAD, 10 runs (234 atoms): 627 to 1,438 s each on 16 vCPUs (AMD EPYC, Intel Xeon).", "r²SCAN relaxation of the stack in our DFT code, 10 runs (234 atoms): 113 to 273 s each on 16 vCPUs (AMD EPYC, Intel Xeon)."]}